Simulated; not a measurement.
{"formula": "MgPt4", "space_group": "I4/m", "property": "orbital make-up of the electronic states", "method": {"name": "r²SCAN, with Löwdin's projections of the states", "program": "our DFT code", "known_error": "In our tests on 61 crystals, our DFT code and VASP agreed within 0.05 eV on a centre and 1 point on a share nine times in ten, but another choice of orbitals often changes a share by 10 to 60% of itself, and typically moves a centre by 0.1 eV, or by 0.3 for an early metal's d and 0.7 for a metal's p."}, "notes": ["Our DFT code projects the states on free atoms' orbitals, made orthogonal by Löwdin's method, and our own script averages over energy, so counts and shares are approximate.", "A shell's centre is the mean energy of the middle 80% of its filled states, over all its element's atoms, and its marks are the means around their 10% and 90% points. Its count includes its share of the bonds, so a formally empty shell has one too.", "Energies are from the Fermi level, and states are counted down to −12 eV. A shell may have gaps between its marks, so its centre is a mean and needn't be a level. Weight in a distant band can pull a mark far out, and the centre too.", "Densities of states are of both spins, and are converged to about 5%, except beside narrow peaks and in dips. Those at the Fermi level are averaged over about 0.1 eV, so beside a steep edge they take in its tail.", "The rest of the states lies in shells that aren't named, such as most elements' outer s, or in no orbital, as between the atoms. Most metals' empty p shells aren't projected on, so their neighbours' counts and shares take in part of that weight.", "These states are calculated without spin–orbit coupling, which would split Pt 5d."], "caution": "The crystal's structure or ground state is in some doubt; see the notes after the results.", "structure": {"cell": {"a": 6.226, "c": 3.958}, "sites": [["Mg", "2a", 0, 0, 0], ["Pt", "8h", 0.1982, 0.3959, 0]], "relaxed_in": "r²SCAN", "starting_structure": "a calculated one from the Alexandria database"}, "values": {"filled_shells": {"Pt 5d": {"electrons_per_atom": 9.1, "centre_eV": -3.3, "lower_mark_eV": -5.8, "upper_mark_eV": -0.8}}, "states_at_the_fermi_level_per_eV_per_atom": 0.94, "mean_states_per_eV_per_atom_in_ranges_from_the_fermi_level": {"−1.5 to 0 eV": 1.04, "−0.3 to 0 eV": 1.07, "0 to 0.3 eV": 0.76, "0 to 1.5 eV": 0.45}, "shares_at_the_fermi_level_percent": {"Pt 5d": 92, "the rest": 8}, "states_at_the_fermi_level_per_eV_per_atom_of_its_element": {"Pt 5d": 1.09}}, "ground_state": {"method": "r²SCAN", "program": "our DFT code", "energy_above_hull_meV_per_atom": 84, "magnetic_order": "ferromagnetic", "kind_of_order_is_decided_in_this_method": false}, "notes_on_the_results": {"notes": ["Within 1.5 eV of the Fermi level the density of states, per eV and atom and averaged over about 0.1 eV, is highest (1.53) at −1.30 eV. Within 1.5 eV of the Fermi level it is lowest (0.30) at the upper end of that range.", "The remaining notes are on the crystal's structure and ground state.", "The magnetic order is undecided, since the lowest states are too close to rank with confidence. DFT often gives a metal weak moments that the real one lacks, so this one's may not be real.", "The moments vanish in a run with spin–orbit coupling, so the magnetic order that is given may exist only without it."]}, "run_times": {"this_property": ["Our DFT code, r²SCAN single point with density of states (5 atoms, 11×11×11 k-mesh, 20×20×20 k-mesh for the density of states, spin-polarised): 35 s on 16 vCPUs (AMD EPYC)."]}}